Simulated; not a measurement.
{"fragment": "Mo((CH3)3CN)2(N(CH3)2)", "formula": "MoC10H24N3", "face": "Mo₃Si(110)", "about": "Part of a network of reactions for the thermal atomic layer deposition of Mo3Si on itself. The slab was cut from the crystal at rev-vdW-DF2's lattice (a = 4.891 Å), and is 6.7 Å thick, with its lowest 44% of atoms held and Si outermost. In rev-vdW-DF2 it had the lowest surface energy of 15 endings of 5 low-index faces that aren't polar, each in its smallest cell, at chemical potentials midway between those of the film's equilibria with its two neighbouring solids. In rev-vdW-DF2's tests of this slab with Cl, CO and an adatom, a finer k-mesh than the energies' moved an energy of adsorption by up to 0.008 eV (0.5%), a wider cell (where the site was the same) by 0.005 eV (0.3%), and more held layers by 0.05 eV (3.1%), where the percentages are of those energies' mean size.", "method": "Plane-wave PAW DFT. rev-vdW-DF2 made the structures and vibrations, from starts that learned potentials proposed, and r²SCAN+rVV10, optB88-vdW and RPBE are single points on those structures. optB88-vdW is close kin to rev-vdW-DF2, so their agreement shows little, and RPBE has no dispersion, so it binds large fragments too weakly. A star marks what is adsorbed. Each fragment is alone in its cell on a clean face, where a film that grows is crowded and rough. Energies are electronic, with no zero-point energy unless they say so. The slab is Mo72Si36, with its lowest 48 atoms held, in a cell of 2.03 nm² by 25 Å, with a dipole correction. Its k-mesh is 2×2 shifted for structures and 2×2 shifted for energies, which are extrapolated from a Gaussian smearing of 0.2 eV. Each energy had a search for lower electronic states. rev-vdW-DF2's also tested for a magnet, and the other methods have spin only where it found one. Free molecules and solids were relaxed in rev-vdW-DF2 too, in cells and meshes of their own, and each method has one cutoff for them and the slab. Atoms count as bonded within 1.22 times the sum of their covalent radii plus 0.1 Å, and hollows of different stacking aren't told apart. Wavenumbers are with the slab held still, so by the reduced mass the stretch of a bond to one of its atoms is too low, by up to about half where that atom is much the lighter.", "search": "The learned potential PET-MAD relaxed 112 starts, which were made by docking it at random sites. It then tried 96 changes to the lowest. Another learned potential relaxed 144 more starts. DFT relaxed 4 of the proposed structures.", "known_errors": ["Against 9 binding energies of H, O and small molecules on Ru, Rh and Ir, derived from measurements, the mean absolute error was 0.33 eV (29% of the mean size) in rev-vdW-DF2, 0.49 (43%) in r²SCAN+rVV10, 0.33 (29%) in optB88-vdW and 0.29 (25%) in RPBE. In rev-vdW-DF2, all of them were too strong. RPBE's error is mostly that of NH₃ and two alkanes, which it binds too weakly or not at all. In rev-vdW-DF2, 7 differences between them of over 0.2 eV (0.61 on average) were 25% off, and 100% had the right sign. So rev-vdW-DF2 missed our pass mark (0.2 eV and 25%, with differences under 50% off and 85% right in sign). Trends between faces are barely tested. No measured case had a halogen, a precursor or a large ligand, or was on Mo or a compound.", "In all 26 whole reactions that were checked against tabulated enthalpies (of metal halides, carbonyls and RuO₄), all four methods put the way from the gaseous precursor to the film too far uphill, by a mean 1.6 to 1.9 eV a molecule (47% to 57% of the mean size). Their spread doesn't show this error, and how it's shared among the steps is unknown.", "A random 75 early fragments were searched again, about three times as hard and from another seed. In rev-vdW-DF2 that found a state over 0.1 eV lower (3% of a mean formation energy) in 6 of them, by at most 0.8 eV. The larger ones among them had had about 50 to 65 starts on PET-MAD, where later ones have 112."], "formation_energy_eV": {"reaction": "Mo(solid) + 10 CH4(g) + 3 NH3(g) → Mo((CH3)3CN)2(N(CH3)2)* + 12.5 H2(g)", "rev-vdW-DF2": 5.68, "r²SCAN+rVV10": 6.59, "optB88-vdW": 5.31, "RPBE": 10.01, "range": "4.70 eV, 68% of their mean size (1.28 eV without RPBE)", "signs": "agree"}, "in_rev-vdW-DF2": {"bonded": "Mo to 2 Mo and 2 Si; N to 1 Si (×2)", "bonds_to_the_slab_Å": {"Mo1–Mo(s)": [2.7, 3.34], "Mo1–Si(s)": [2.75, 3.08], "N15–Si(s)": [1.82], "N34–Si(s)": [1.88]}, "own_bonds_Å": {"C2–C6": 1.53, "C6–C7": 1.53, "C6–C11": 1.53, "Mo1–N15": 1.92, "C6–N15": 1.49, "C16–C20": 1.54, "C20–C21": 1.54, "C20–C25": 1.54, "Mo1–N29": 1.75, "C20–N29": 1.45, "Mo1–N34": 2.2, "C30–N34": 1.48, "N34–C35": 1.48}, "bader_charge_e": -0.77, "bader_charges_e": {"Mo1": 1.5, "C2": 0.01, "C6": 0.35, "C7": 0.02, "C11": 0.02, "N15": -1.41, "C16": 0.03, "C20": 0.38, "C21": 0.02, "C25": 0.02, "N29": -1.01, "C30": 0.28, "N34": -1.34, "C35": 0.29}, "work_function_eV": {"clean": 4.7, "with_it": 3.79}, "d_band_centre_of_the_bonded_atoms_when_clean_eV": -0.34, "largest_move_of_a_slab_atom_Å": 0.14, "poses_and_their_eV_above_it_on_the_structures_mesh": [["Mo to 2 Mo and 2 Si; N to 1 Si (×2)", 0.0], ["Mo to 3 Mo and 2 Si; N to 1 Mo and 1 Si; N to 1 Si", 0.15], ["Mo to 2 Mo and 2 Si; N to 1 Si (×2)", 0.17], ["Mo to 3 Mo and 2 Si; N to 1 Mo and 1 Si; N to 1 Si (×2)", 0.18]], "structure_Å": "Mo1 0.00 0.00 1.57; C2 -0.69 4.15 2.68; H3 -0.69 4.81 3.56; H4 -1.73 4.04 2.33; H5 -0.10 4.68 1.90; C6 -0.06 2.80 3.02; C7 -0.79 2.21 4.24; H8 -0.61 2.84 5.12; H9 -1.87 2.17 4.06; H10 -0.42 1.20 4.45; C11 1.43 2.97 3.33; H12 1.96 3.40 2.46; H13 1.89 2.00 3.56; H14 1.57 3.65 4.18; N15 -0.23 1.88 1.86; C16 1.60 -0.75 5.19; H17 1.72 0.34 5.27; H18 0.57 -1.01 5.47; H19 2.28 -1.22 5.92; C20 1.94 -1.24 3.78; C21 1.82 -2.78 3.72; H22 2.56 -3.23 4.39; H23 2.00 -3.15 2.70; H24 0.82 -3.11 4.04; C25 3.36 -0.82 3.39; H26 3.45 0.28 3.36; H27 3.62 -1.20 2.39; H28 4.08 -1.22 4.11; N29 0.99 -0.65 2.85; C30 -1.67 -2.47 2.45; H31 -0.94 -3.03 1.85; H32 -1.29 -2.38 3.48; H33 -2.63 -3.02 2.46; N34 -1.87 -1.12 1.88; C35 -2.79 -0.35 2.75; H36 -2.97 0.65 2.33; H37 -2.36 -0.26 3.76; H38 -3.76 -0.88 2.82; Mo(s) -1.18 0.59 -1.50; Mo(s) 1.59 0.26 -0.60; Si(s) 0.11 2.34 0.13; Si(s) -2.44 -1.17 0.09"}, "run_times": ["a search for a fragment's poses with the learned potential PET-MAD (146 atoms): 967 s on 16 vCPUs (AMD EPYC).", "relaxations with a learned potential, and not DFT (146 atoms): 34 s on one shared H100.", "rev-vdW-DF2 relaxation of a slab, 5 runs (108 to 146 atoms): 55 to 2,070 s each on 16 vCPUs (AMD EPYC, Intel Xeon).", "rev-vdW-DF2 single point on a slab, with a search for lower electronic states, 3 runs (108 to 146 atoms): 33 to 800 s each on 16 vCPUs (AMD EPYC, Intel Xeon).", "r²SCAN+rVV10 single point on a slab, with a search for lower electronic states, 2 runs (108 to 146 atoms): 122 to 331 s each on 16 vCPUs (AMD EPYC, Intel Xeon).", "optB88-vdW single point on a slab, with a search for lower electronic states, 2 runs (108 to 146 atoms): 48 to 95 s each on 16 vCPUs (AMD EPYC).", "RPBE single point on a slab, with a search for lower electronic states, 2 runs (108 to 146 atoms): 31 to 75 s each on 16 vCPUs (AMD EPYC, Intel Xeon).", "rev-vdW-DF2 force constants of an adsorbate by finite differences in the DFT code, 7 runs (146 atoms): 1,196 to 4,917 s each on 16 vCPUs (AMD EPYC, Intel Xeon)."]}